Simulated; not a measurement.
{"formula": "Ca3Cr2Si3O12", "space_group": "Ia-3d", "property": "orbital make-up of the electronic states", "method": {"name": "r²SCAN+U (U = 1 eV on Cr), with Löwdin's projections of the states", "program": "our DFT code", "known_error": "In our tests on eleven compounds of Cr to Ni, VASP's U, which acts on other orbitals than our DFT code's, gave the d states 1 to 9 points more of the valence edge, in one made the lowest empty state another band's, and moved the d states' centre up by up to 0.4 eV and the anion's p down by up to 0.6 in the five where those were compared, while another choice of orbitals often changes a share by 10 to 60% of itself."}, "notes": ["Our DFT code projects the states on free atoms' orbitals, made orthogonal by Löwdin's method, and our own script averages over energy, so counts and shares are approximate.", "A shell's centre is the mean energy of the middle 80% of its filled states, over all its element's atoms, and its marks are the means around their 10% and 90% points. Its count includes its share of the bonds, so a formally empty shell has one too.", "What a shell has below the lowest energy that is counted, as in the 2s bands of N, O and F, is left out, so its count can be short.", "Energies are from the valence-band top, and states are counted down to −12 eV. A shell may have gaps between its marks, so its centre is a mean and needn't be a level. Weight in a distant band can pull a mark far out, and the centre too.", "The U lowers the filled states of the shell that it acts on and raises the empty ones, so these figures depend on its size.", "The shares of the highest filled and the lowest empty state are means over any states that are degenerate with them. Those within 0.3 eV can differ, since a flatter band nearby can outweigh that state.", "The rest of the states lies in shells that aren't named, such as most elements' outer s, or in no orbital, as between the atoms. Most metals' empty p shells aren't projected on, so their neighbours' counts and shares take in part of that weight.", "The empty d shell of Ca is projected on for the shares, and not for the counts.", "The d shell of Ca is wide enough to take in part of the neighbours' states, so its weight in the filled states can be too high.", "The remaining notes are on the crystal's structure and ground state.", "In our tests on oxides, the gap in r²SCAN with a U missed measured ones by 0.5 eV on average, and was about as often too wide as too narrow.", "r²SCAN+U can choose the wrong magnetic order, or give one to a crystal that really has none."], "values": {"filled_shells": {"Cr 3d": {"electrons_per_atom": 4.1, "centre_eV": -2.06, "lower_mark_eV": -5.2, "upper_mark_eV": -0.1}, "Si 3p": {"electrons_per_atom": 0.9, "centre_eV": -4.86, "lower_mark_eV": -5.7, "upper_mark_eV": -2.6}, "O 2p": {"electrons_per_atom": 5.2, "centre_eV": -3.22, "lower_mark_eV": -5.9, "upper_mark_eV": -1.3}}, "shares_within_0.3_eV_of_the_valence_band_top_percent": {"Cr 3d": 56, "O 2p": 39, "Si 3p": 1, "Ca 3d": 1, "the rest": 3}, "shares_within_0.3_eV_of_the_conduction_band_bottom_percent": {"Cr 3d": 68, "O 2p": 18, "Si 3p": 2, "Ca 3d": 1, "the rest": 11}, "shares_of_the_highest_filled_state_percent": {"Cr 3d": 53, "O 2p": 42, "Si 3p": 1, "Ca 3d": 1, "the rest": 3}, "shares_of_the_lowest_empty_state_percent": {"Cr 3d": 68, "O 2p": 16, "Ca 3d": 2, "Si 3p": 1, "the rest": 12}}, "structure": {"cell": {"a": 12.008}, "sites": [["Ca", "24c", 0.125, 0, 0.25], ["Cr", "16a", 0, 0, 0], ["Si", "24d", 0.375, 0, 0.25], ["O", "96h", 0.0392, 0.0479, 0.6545]], "relaxed_in": "r²SCAN+U (U = 1 eV on Cr)", "starting_structure": "a measured one from the Crystallography Open Database"}, "ground_state": {"method": "r²SCAN+U", "program": "our DFT code", "energy_above_hull_meV_per_atom": 0, "magnetic_order": "antiferromagnetic"}, "run_times": {"this_property": ["Our DFT code, r²SCAN+U single point with density of states, 2 runs (80 atoms, 3×3×3 k-mesh, 7×7×7 k-mesh for the density of states, spin-polarised): 4.8 to 5.8 min each on 16 vCPUs (AMD EPYC).", "Of these, the runs added for the analysis of the shells (methods run: r²SCAN+U) used 93 vCPU-minutes.", "Of these, the runs added for the analysis of the band edges (methods run: r²SCAN+U) used 77 vCPU-minutes.", "A calculation may also rest on runs that weren't added for it."]}}